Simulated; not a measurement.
{"formula": "Al5C3N", "space_group": "P6_3/mmc", "property": "point defect", "of": {"defect": "N vacancy"}, "method": {"name": "DD-RSH-CAM supercell at one k-point, with the atoms held where r²SCAN left them after a search in PBEsol, and corrected for its size", "program": "VASP 6.6.1, with our DFT code for the band gap and the permittivities, and pydefect 0.10.1 for the correction", "known_error": "Seven anion vacancies' levels were 0.2 eV from measured ones on average."}, "notes": ["Charges from +3 to +1 were calculated, in a supercell of 126 atoms whose images lie 8.8 Å apart. There, at one mean-value k-point, away from Γ, VASP relaxed five defect structures with PBEsol, and then, with r²SCAN, the best at each charge that the defect held. A relaxation stops, often at its first step in the second functional, once it is predicted to gain under 4 meV more in the first or 8 meV in the second, and that gain is counted. One that runs out of steps may have up to 50 meV left. The size correction (after Kumagai and Oba) uses a static permittivity of 14 to 25 by axis.", "A shallow level's depth isn't the hybrid's own, since the model takes its mass and permittivity from the study in r²SCAN.", "The exact exchange is cut off at 6.9 Å, the radius of a sphere of the supercell's volume, but the nearest images lie only 8.8 Å apart. So electrons partly exchange with their own copies, which lowers the valence band, and can put a level in DD-RSH-CAM too high in the gap by some tenths of an eV.", "The remaining notes are on the crystal's structure and ground state.", "A measured crystal that otherwise matches it is reported with a distortion to a lower symmetry, which the calculated one lacks.", "The gap in r²SCAN is typically 20 to 30% too narrow, by our tests."], "caution": "Some of these results are doubtful; see the notes after them.", "values": {"host_band_gap_eV": 2.57, "stable_charges": [1, 0], "further_charges_may_be_stable": true, "transition_levels": [{"charges": "+1/0", "above_valence_band_eV": 2.55, "below_conduction_band_eV": 0.02, "kind": "shallow donor"}]}, "structure": {"cell": {"a": 3.328, "c": 20.806}, "sites": [["Al", "2c", "1/3", "2/3", 0.25], ["Al", "4e", 0, 0, 0.1541], ["Al", "4f", "1/3", "2/3", 0.0479], ["C", "2a", 0, 0, 0], ["C", "4f", "1/3", "2/3", 0.14], ["N", "2b", 0, 0, 0.25]], "relaxed_in": "r²SCAN", "starting_structure": "a measured one from the Crystallography Open Database"}, "ground_state": {"method": "r²SCAN", "program": "our DFT code", "energy_above_hull_meV_per_atom": 47, "magnetic_order": "none"}, "notes_on_the_results": {"notes": ["VASP then ran DD-RSH-CAM on one of the defect's structures and on the perfect cell, with the atoms held. Those are the states that were stable in r²SCAN or might become so, and the hybrid hasn't tested any other charge. The valence-band top is the perfect cell's highest level, moved by r²SCAN's step from its k-point to the true top, and the gap of 2.6 eV is DD-RSH-CAM's by our DFT code. DD-RSH-CAM's share of exact exchange falls from 100% at short range to 15% at long range, which is the inverse of the crystal's electronic permittivity, and is half way between at 0.4 Å.", "As the Fermi level rises through the gap, the defect's charge goes from +1 to 0. (+1/0) is shallow: no supercell had that charge, and a hydrogen-like model with a calculated band mass of 0.36 free-electron masses binds it by roughly 0.017 eV. No negative state was found to be stable in the gap.", "Counting from the valence-band top, the study from r²SCAN's energies, in HSE06's gap of 2.3 eV, has (+1/0) shallow, about 0.017 eV from the conduction-band bottom by a hydrogen-like model.", "At a charge of +1, its 5 nearest Al (at first 1.92 to 2.00 Å away) move about 0.05 Å outwards.", "No run was made at a charge of 0, so a deeper state there isn't ruled out. No run was made at a negative charge, since the search stops where PBEsol shows no level of the defect's own for more electrons, so such a state isn't ruled out.", "The remaining notes are on the crystal's structure and ground state.", "The crystal's relaxation began in space group P6_3mc with 18 atoms in the primitive cell, and ended within 0.03 Å of the higher symmetry of space group P6_3/mmc."]}, "run_times": {"this_property": ["Our DFT code, r²SCAN DFPT permittivity and Born charges with their ground state (18 atoms, 128 k-points, further k-points of its own for the field's response): 12 s on 16 vCPUs (AMD EPYC).", "Our DFT code, RPA@r²SCAN dielectric matrix at one q-point with its ground state (18 atoms, 9 k-points, 832 empty bands, 150 eV screening cutoff): 14 s on 16 vCPUs (AMD EPYC).", "Our DFT code, DD-RSH-CAM single point (18 atoms, 98 k-points): 24 s on 16 vCPUs (AMD EPYC).", "Our DFT code, DD-RSH-CAM's screened stand-in single point with band energies (18 atoms, 98 k-points, bands at 1 k-point): 37 s on 16 vCPUs (AMD EPYC).", "Our DFT code, r²SCAN single point (18 atoms, 98 k-points): 6 s on 4 vCPUs (AMD EPYC).", "Our DFT code, HSE06 single point with band energies (18 atoms, 98 k-points, bands at 1 k-point): 44 s on 16 vCPUs (AMD EPYC).", "Our DFT code, r²SCAN single point with band energies (18 atoms, 162 k-points, bands at 4 k-points): 10 s on 4 vCPUs (AMD EPYC).", "Our DFT code, r²SCAN DFPT Γ-point phonons, permittivity and Born charges with their ground state (18 atoms, 128 k-points, further k-points of its own for the field's response): 25 s on 16 vCPUs (AMD EPYC).", "pydefect, finite-size charge corrections, 10 runs: 2 to 4 s each on 4 vCPUs, summing to 30 s.", "Its runs, timed or not, include those on the perfect crystal, and the semilocal search for the defect's structures."]}}